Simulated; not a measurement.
{"formula": "BaSr2AlO4F", "space_group": "I4/mcm", "property": "effective masses", "method": {"name": "r²SCAN without spin–orbit coupling or phonons, as the bare bands' conductivity masses, averaged over each edge's carriers at 300 K", "program": "The DFT code and BoltzTraP2 26.3.1", "known_error": "In our tests against HSE06 with spin–orbit coupling, r²SCAN's mean masses were 8% off for the electrons of 12 semiconductors and 13% off for the holes of nine, which were mostly too light."}, "notes": ["A carrier's mass is the harmonic mean over directions.", "The distance to the next band is the least at one k-point, among the states within 0.1 eV of the edge.", "Coordinates of k are in the reciprocal axes of the conventional cell.", "The remaining notes are on the crystal's structure and ground state.", "The gap in r²SCAN is typically 20 to 30% too narrow, by our tests."], "caution": "Some of these results are doubtful; see the notes after them.", "values": {"electron_mass_mₑ": 1.1, "electron_masses_by_direction_mₑ": {"in the ab plane": 1.4, "along c": 0.75}, "electron_density_of_states_mass_mₑ": 1.9, "effective_density_of_conduction_states_at_300_K_per_cm3": 6.4e+19, "conduction_bottom_at": "zone-boundary point k = (0.5, 0.5, 0)", "distance_to_the_next_conduction_band_eV": 0.45, "hole_mass_mₑ": 2.1, "hole_masses_by_direction_mₑ": {"in the ab plane": 2.5, "along c": 1.6}, "hole_density_of_states_mass_mₑ": 4.1, "effective_density_of_valence_states_at_300_K_per_cm3": 2.1e+20, "valence_top_at": "zone-boundary point k = (0.5, 0.5, 0)", "distance_to_the_next_valence_band_eV": 0.14}, "structure": {"cell": {"a": 6.901, "c": 11.207}, "sites": [["Ba", "4a", 0, 0, 0.25], ["Sr", "8h", 0.1688, 0.6688, 0], ["Al", "4b", 0, 0.5, 0.25], ["O", "16l", 0.1384, 0.6384, 0.3535], ["F", "4c", 0, 0, 0]], "relaxed_in": "r²SCAN", "starting_structure": "a calculated one from the Materials Cloud three-dimensional crystals database, as copied in the data set Massive Atomic Diversity"}, "ground_state": {"method": "r²SCAN", "program": "dft", "energy_above_hull_meV_per_atom": 0, "magnetic_order": "none"}, "notes_on_the_results": {"notes": ["HSE06 puts the conduction bottom at Γ, so the electrons' masses may differ from these."]}, "run_times": {"this_property": ["r²SCAN single point with band energies (18 atoms, 32 k-points, bands at 27 k-points): 23 s on 4 vCPUs (Intel Xeon).", "r²SCAN single point with band energies, 4 runs (18 atoms, 32 k-points): from 14 s to 27 s (both of those: bands at 320 k-points) on 16 vCPUs, summing to 80 s.", "BoltzTraP2, band interpolation and Boltzmann transport (18 atoms, 5 bands, 405 irreducible k-points): 4 s on 4 vCPUs (Intel Xeon).", "Together these used 23 vCPU-minutes."]}}